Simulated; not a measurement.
{"formula": "Mg4AgAu", "space_group": "C2/m", "property": "relaxed structure and formation energy", "method": {"name": "r²SCAN", "program": "dft", "known_error": "On alloys and other crystals with few anions or none in our tests, it missed measured formation enthalpies by 0.05 eV per atom and volumes by 1.5% on average. Its competing phases and elements may have used any of our builds. Put on one zero, their energies agreed within 0.13 meV per atom in nine of ten, but about one magnetic run in fifty ended in another state."}, "notes": ["A learned potential took the relaxation's first steps, and DFT finished it. No distortion of lower symmetry was looked for, except any that an order of spins or orbitals brings, so the crystal may be unstable against one.", "The values with spin–orbit coupling rest on a further run, with no atom moved. All the others leave it out.", "The hull is built from a list of measured and predicted phases of these elements, in the same method. Most of those were relaxed by a learned potential and then loosely by DFT, which in a few left the potential's cell as it was.", "In our tests the cohesive energies of 22 transition metals missed by 0.4 eV per atom on average, and a compound carries its elements' errors in proportion.", "The states at the Fermi level are averaged over about 0.1 eV.", "A label such as Mg1 counts that element's sites, in the structure's order.", "The formation energy is relative to hcp Mg, fcc Ag and fcc Au.", "Our list of phases has no other structure of this formula, so none was compared."], "structure": {"cell": {"a": 10.298, "b": 3.474, "c": 6.728, "beta": 109}, "sites": [["Mg", "4i", 0.3456, 0, 0.1776], ["Mg", "4i", 0.3485, 0, 0.6693], ["Ag", "2a", 0, 0, 0], ["Au", "2c", 0, 0, 0.5]], "relaxed_in": "r²SCAN", "before_relaxation": {"source": "a calculated one from the Alexandria database", "space_group": "C2/m", "cell": {"a": 10.332, "b": 3.424, "c": 6.974, "beta": 109.42}, "sites": [["Mg", "4i", 0.344, 0, 0.1769], ["Mg", "4i", 0.3481, 0, 0.6686], ["Ag", "2a", 0, 0, 0], ["Au", "2c", 0, 0, 0.5]]}}, "values": {"formation_energy_eV_per_atom": -0.298, "energy_above_hull_meV_per_atom": 62, "cohesive_energy_eV_per_atom": 2.49, "band_gap_eV": 0.0, "states_at_fermi_level_per_eV_per_atom": 0.27, "unenhanced_sommerfeld_coefficient_mJ_per_K2_per_mol_of_atoms": 0.63, "density_g_per_cm3": 5.87, "volume_Å3_per_atom": 18.96, "magnetic_order": "none", "formation_energy_with_spin_orbit_eV_per_atom": -0.304, "band_gap_with_spin_orbit_eV": 0.0, "states_at_fermi_level_with_spin_orbit_per_eV_per_atom": 0.27, "dimensions_of_bonding": 3, "is_polar": false, "nearest_neighbours_Å": {"Mg–Au": 2.81, "Mg–Ag": 2.85}, "neighbours": {"Mg1": "2 Au at 2.83 Å, 3 Ag (2 at 2.87 and 1 at 3.37 Å) and 9 Mg at 2.98 to 3.47 Å", "Mg2": "3 Au (2 at 2.81 and 1 at 3.39 Å), 2 Ag at 2.85 Å and 9 Mg at 2.98 to 3.47 Å", "Ag": "10 Mg (4 at 2.85, 4 at 2.87 and 2 at 3.37 Å) and 2 Au at 3.36 Å", "Au": "10 Mg (4 at 2.81, 4 at 2.83 and 2 at 3.39 Å) and 2 Ag at 3.36 Å"}, "shortest_distances_of_other_pairs_Å": {"Ag–Ag": 3.47, "Au–Au": 3.47}, "lowest_mixture_of_other_formulas": [{"formula": "Mg3Au", "space_group": "P6_3cm", "share_of_atoms": 0.667, "formation_energy_eV_per_atom": -0.434, "structure_is_from": "the Materials Project"}, {"formula": "MgAg", "space_group": "Pm-3m", "share_of_atoms": 0.333, "formation_energy_eV_per_atom": -0.211, "structure_is_from": "the Materials Project"}], "energy_above_that_mixture_meV_per_atom": 62}, "notes_on_the_results": {"notes": ["No lower state came from starting with parallel spins."]}, "run_times": {"relaxation_and_ground_state": ["The learned potential PET-MAD, first guess at the structure, which DFT may not use (6 atoms): 10 s on 4 vCPUs (AMD EPYC).", "r²SCAN single point, 5 runs (6 atoms): from 8 s (100 k-points, spin-polarised) to 20 s (784 k-points) on 4 vCPUs (AMD EPYC), summing to 70 s.", "r²SCAN relaxation, 2 runs (6 atoms): 11 s (392 k-points, 6 steps) and 14 s (784 k-points, 5 steps) on 16 vCPUs (AMD EPYC).", "r²SCAN single point with band energies (6 atoms, 480 k-points, bands at 516 k-points): 9 s on 16 vCPUs (AMD EPYC).", "r²SCAN single point with density of states (6 atoms, 196 k-points, 1,568-point k-mesh for the density of states): 8 s on 16 vCPUs (AMD EPYC).", "r²SCAN+SOC single point with density of states (6 atoms, 196 k-points, 1,568-point k-mesh for the density of states): 22 s on 16 vCPUs (AMD EPYC).", "Together these used 22 vCPU-minutes."]}}